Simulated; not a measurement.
{"formula": "Mg2TiPd8", "space_group": "C2/m", "property": "Bader charges", "method": {"name": "r²SCAN, with Bader's analysis of the density", "program": "our DFT code", "known_error": "In our tests on over 100 crystals, our DFT code's and VASP's mean charges of an element differed by 0.01 e in the median, and by about 0.3 e at most, in perchlorates, where our DFT code's match a calculation with all the electrons."}, "notes": ["Sites are numbered by element in the order of the structure's list, and are given only where an element's atoms differ by 0.05 e or more.", "A Bader charge is not an oxidation state: in a salt it's usually smaller, and in an alloy it also counts how the atoms share the space.", "Our own script averages the atoms' charges, and gives any maximum of the density on a bond between two like atoms of a non-metal or metalloid to those atoms.", "Electrons between the atoms, as in an electride, count as an atom's unless the density has a maximum there."], "structure": {"cell": {"a": 14.036, "b": 3.999, "c": 6.194, "beta": 106.21}, "sites": [["Mg", "4i", 0.2781, 0, 0.3482], ["Ti", "2a", 0, 0, 0], ["Pd", "4i", 0.0929, 0, 0.4498], ["Pd", "4i", 0.1777, 0, 0.9144], ["Pd", "4i", 0.3628, 0, 0.8201], ["Pd", "4i", 0.4588, 0, 0.2715]], "relaxed_in": "r²SCAN", "starting_structure": "a calculated one from the Alexandria database"}, "values": {"mean_charges_e": {"Mg": 1.59, "Ti": 1.6, "Pd": -0.6}, "charges_of_unlike_sites_e": {"Pd1": -0.67, "Pd2": -0.61, "Pd3": -0.68, "Pd4": -0.42}, "mean_basin_volumes_Å3": {"Mg": 5.5, "Ti": 9.6, "Pd": 18.3}}, "ground_state": {"method": "r²SCAN", "program": "our DFT code", "energy_above_hull_meV_per_atom": 54, "magnetic_order": "none"}, "run_times": {"this_property": ["Our DFT code, r²SCAN single point with Bader charges (11 atoms, 600 k-points): 17 s on 16 vCPUs (AMD EPYC)."]}}